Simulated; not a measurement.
{"formula": "Rb2Sn2Te3", "space_group": "C2/c", "property": "relaxed structure and formation energy", "method": {"name": "r²SCAN+rVV10", "program": "dft"}, "notes": ["A learned potential took the relaxation's first steps, and DFT finished it. No distortion of lower symmetry was looked for, except any that an order of spins or orbitals brings, so the crystal may be unstable against one.", "The values with spin–orbit coupling rest on a further run, with no atom moved. All the others leave it out.", "The hull is built from a list of measured and predicted phases of these elements, in the same method. Most of those were relaxed by a learned potential and then loosely by DFT, which in a few left the potential's cell as it was.", "A label such as Te1 counts that element's sites, in the structure's order.", "The formation energy is relative to bcc Rb, grey Sn and trigonal Te.", "Our list of phases has no other structure of this formula, so none was compared.", "Without spin–orbit coupling, a narrow gap in r²SCAN+rVV10 of a compound of Sb, Te, Hg or Tl can be too wide as well as too narrow."], "structure": {"cell": {"a": 13.722, "b": 9.833, "c": 8.413, "beta": 104.21}, "sites": [["Rb", "8f", 0.0991, 0.2015, 0.0481], ["Sn", "8f", 0.1731, 0.4301, 0.5334], ["Te", "4e", 0, 0.484, 0.25], ["Te", "8f", 0.1691, 0.1579, 0.6533]], "relaxed_in": "r²SCAN+rVV10", "before_relaxation": {"source": "a calculated one from the Open Quantum Materials Database", "space_group": "C2/c", "cell": {"a": 13.999, "b": 9.957, "c": 8.465, "beta": 105.17}, "sites": [["Rb", "8f", 0.0925, 0.2027, 0.0383], ["Sn", "8f", 0.1726, 0.4254, 0.544], ["Te", "4e", 0, 0.4832, 0.25], ["Te", "8f", 0.1771, 0.1482, 0.6613]]}}, "values": {"formation_energy_eV_per_atom": -0.699, "energy_above_hull_meV_per_atom": 57, "cohesive_energy_eV_per_atom": 3.0, "band_gap_eV": 0.78, "gap_is_direct": false, "least_direct_gap_eV": 0.82, "density_g_per_cm3": 4.78, "volume_Å3_per_atom": 39.3, "magnetic_order": "none", "formation_energy_with_spin_orbit_eV_per_atom": -0.691, "band_gap_with_spin_orbit_eV": 0.76, "least_direct_gap_with_spin_orbit_eV": 0.78, "dimensions_of_bonding": 3, "is_polar": false, "nearest_neighbours_Å": {"Sn–Te": 2.87, "Rb–Te": 3.68}, "neighbours": {"Rb": "6 Te at 3.68 to 4.00 Å and 1 Sn at 3.77 Å", "Sn": "4 Te at 2.87 to 3.44 Å [SnTe₄, with angles of 82 to 178°; 1 more Te at 3.72 Å]", "Te1": "4 Sn (2 at 2.97 and 2 at 3.44 Å, the nearest two 159° apart) and 4 Rb (2 at 3.69 and 2 at 4.00 Å)", "Te2": "2 Sn at 2.87 and 3.09 Å (90° apart) and 4 Rb at 3.68 to 3.80 Å"}, "lowest_mixture_of_other_formulas": [{"formula": "Rb3SnTe3", "space_group": "C2/c", "share_of_atoms": 0.667, "formation_energy_eV_per_atom": -1.012, "structure_is_by_analogy": true}, {"formula": "SnTe", "space_group": "Fm-3m", "share_of_atoms": 0.286, "formation_energy_eV_per_atom": -0.283, "structure_is_from": "the Materials Project"}, {"formula": "Sn", "share_of_atoms": 0.048}], "energy_above_that_mixture_meV_per_atom": 57}, "notes_on_the_results": {"notes": ["Through its 4 Te, Sn shares edges with 2 Sn, and corners with 4 Sn (Sn–Te–Sn 87 to 159°). That count leaves out Rb.", "The relaxed crystal is itself among the listed phases, one from OQMD.", "No moments survive from a start with parallel spins.", "The band gap is indirect, from a point near k = (0, 0.16, 0) to the zone-boundary point k = (0.5, 0.5, 0). The least direct gap lies at the zone-boundary point k = (0.5, 0.5, 0). Here k is in the reciprocal axes of the conventional cell."], "on_the_method": {"known_error": "On compounds with a large volume per atom in our tests, it missed measured formation enthalpies by 0.06 eV per atom and volumes by 1.7% on average. Its competing phases and elements may have used any of our builds. Put on one zero, their energies agreed within 0.13 meV per atom in nine of ten, but about one magnetic run in fifty ended in another state."}}, "run_times": {"relaxation_and_ground_state": ["The learned potential PET-MAD, first guess at the structure, which DFT may not use (14 atoms): 18 s on 4 vCPUs (Intel Xeon).", "r²SCAN+rVV10 single point (14 atoms, 18 k-points, spin-polarised): 5 s on 16 vCPUs (AMD EPYC).", "r²SCAN+rVV10 single point (14 atoms, 24 k-points): 6 s on 4 vCPUs (AMD EPYC 9R45).", "r²SCAN+rVV10 relaxation, 2 runs (14 atoms): 15 s (30 k-points, 9 steps) and 17 s (80 k-points, 2 steps) on 16 vCPUs.", "r²SCAN+rVV10 single point with band energies (14 atoms, 48 k-points, bands at 106 k-points): 13 s on 16 vCPUs (AMD EPYC).", "r²SCAN+rVV10 single point with band energies (14 atoms, 48 k-points, bands at 63 k-points): 38 s on 4 vCPUs (AMD EPYC 9R45).", "r²SCAN+rVV10+SOC single point with band energies (14 atoms, 24 k-points, bands at 13 k-points): 75 s on 4 vCPUs (Intel Xeon 6975P-C).", "Together these used 22 vCPU-minutes."]}}